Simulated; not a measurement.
{"formula": "Zr3FeZn2", "space_group": "Cmmm", "property": "plasma frequency and Fermi velocity", "method": {"name": "r²SCAN", "program": "The DFT code and BoltzTraP2 26.3.1", "known_error": "In our tests on 28 metals, its plasma frequencies missed the measured ones by 13% in the median and were mostly too high, most of all in the magnets Fe and FeSn, at 1.7 and 2.6 times the measured."}, "notes": ["BoltzTraP2 interpolated the bands from 1134 irreducible k-points. The sums over the Fermi surface are at 300 K, without spin–orbit coupling. The plasma frequency is Drude's, unscreened. All electrons are taken to have one mean free path λ, which isn't calculated. Correlations that make electrons heavier are left out.", "These are the figures of the magnetic order that is given, and can change much with that order.", "The remaining notes are on the crystal's structure and ground state.", "r²SCAN puts the magnetic metals Cr, Fe and Co too low in energy beside many of their compounds, so one that has been made can seem unstable, most of all where that element is among its competing phases.", "r²SCAN can give a metal moments that are too large, or that the real one lacks, and can choose the wrong order."], "caution": "The crystal's structure or ground state is in some doubt; see the notes after the results.", "values": {"plasma_frequency_eV": 2.49, "rms_fermi_velocity_1e5_m_per_s": 2.84, "resistivity_times_mean_free_path_1e-16_ohm_m2": 24.3, "lowest_plasma_frequency_eV": 2.11, "highest_plasma_frequency_eV": 2.72, "resistivity_times_mean_free_path_along_best_axis_1e-16_ohm_m2": 20.2, "resistivity_times_mean_free_path_along_worst_axis_1e-16_ohm_m2": 32.4, "spin_polarisation_of_current_percent": 38}, "structure": {"cell": {"a": 4.664, "b": 13.963, "c": 6.589}, "sites": [["Zr", "4k", 0, 0, 0.244], ["Zr", "8n", 0, 0.3293, 0.2395], ["Fe", "4i", 0, 0.1618, 0], ["Zn", "2b", 0.5, 0, 0], ["Zn", "2c", 0.5, 0, 0.5], ["Zn", "4j", 0, 0.1639, 0.5]], "relaxed_in": "r²SCAN", "starting_structure": "a calculated one from the Alexandria database"}, "ground_state": {"method": "r²SCAN", "program": "dft", "energy_above_hull_meV_per_atom": 46, "magnetic_order": "ferrimagnetic"}, "notes_on_the_results": {"notes": ["The plasma frequency is 2.72 eV along c, 2.59 along a and 2.11 along b, with a root mean square of 2.49.", "The resistivity times λ is 20.2 × 10⁻¹⁶ Ω m² along c, 23.3 along a and 32.4 along b, with a harmonic mean of 24.3.", "The mean plasma frequency is 2.07 eV for the majority spin and 1.38 eV for the minority spin, which add in squares. In these sums the two spins have 0.40 and 0.13 states per eV and atom, with root-mean-square velocities of 2.70 and 3.23 × 10⁵ m/s. With one relaxation time, the current's spin polarisation is 38%, in favour of the majority spin.", "The remaining notes are on the crystal's structure and ground state.", "Another structure of this formula, one from Alexandria in space group P4/mmm, lies 14 meV per atom below the crystal."]}, "run_times": {"this_property": ["r²SCAN single point with band energies, 8 runs (12 atoms, 432 k-points, spin-polarised): from 27 s (bands at 72 k-points) to 95 s (bands at 320 k-points) on 16 vCPUs, summing to 7.3 min.", "BoltzTraP2, band interpolation and Boltzmann transport, 4 runs (12 atoms, 15 bands): from 4 s (72 irreducible k-points) to 13 s (1,134 irreducible k-points) on 4 vCPUs (AMD EPYC), summing to 26 s.", "Together these used 2.0 vCPU-hours."]}}